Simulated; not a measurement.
{"material": "amorphous La₇₂Al₁₅Hf₁₃ oxynitride with 41% N", "family": "amorphous high-κ oxides", "design": {"base": "La", "second": "Hf", "second_percent": 13, "third": "Al", "third_percent": 15, "fourth": null, "fourth_percent": 0, "nitrogen": 41}, "nominal_atomic_percent": {"Al": 6.53, "Hf": 5.66, "La": 31.32, "N": 23.16, "O": 33.33}, "method": "One cell of this glass, which learned potentials quenched from the melt and DFT then relaxed. One cell's values scatter about the glass's. Springs kept the hot anions from pairing. So fast a quench leaves more disorder than a real glass has, and the composition may really crystallise or unmix. VASP then calculated the cells in r²SCAN+rVV10 at one k-point, without spin. A cell counts as relaxed if no force is over 0.15 eV/Å. A learned potential proposes how the ions follow a strain or a field, and directions in which it slides are pinned. That can leave one cell's modulus a fifth too high. The moduli are Voigt's averages, an upper bound. Neighbours are counted within 1.32 times the cation's usual distance to its three nearest anions, and their means are over the cations. The mean bond length averages each kind of bond's median. The formation energy is from the elements' crystals and molecules, whose runs had their own cutoff and k-meshes, with no correction. The electrons' responses are plain r²SCAN's. The spectrum is of independent electrons on a finer mesh, with the empty bands raised by HSE06's shift. Tauc's line is fitted where α is 30,000 to 200,000 per cm, and no gap is given where it ends well below the cells' lowest transitions. The index is at 633 nm, from ε∞ in a finite field, with that spectrum's dispersion.", "check_against_measurements": {"summary": "Against measurements on dense films and bulk glasses of oxides and oxynitrides, this method's mean error, and its root-mean-square error in a change, were: density 1% low and 5% (45 cases); Young's modulus 18% low and 21% (29 cases); index 1% high and 3% (34 cases); dielectric constant κ 3% low and 37% (76 cases); Tauc gap 13% low and 23% (31 cases, and 1 with no value). Over amorphous materials of all sorts, they were 1% high and 2% for 50 bond lengths, and 1% high and 13% for 53 coordination numbers. No formation energy or thermal conductivity was compared.", "properties": {"density": {"bar": "met", "least_change_taken_as_resolved": "12%"}, "Young's modulus": {"bar": "missed, with an error in a change of 21% (23% among films), against a bar of 11% and 64% for predicting no change", "least_change_taken_as_resolved": "26%"}, "refractive index": {"bar": "missed, with an error in a change of 4.1% among films, against a bar of 3.5% and 19% for predicting no change", "least_change_taken_as_resolved": "7%"}, "dielectric constant κ": {"bar": "missed, with an error in a change of 37% (45% among films), against a bar of 15% and 90% for predicting no change", "least_change_taken_as_resolved": "57%"}, "Tauc gap": {"bar": "missed, with an error in a change of 23%, against a bar of 9% and 39% for predicting no change", "least_change_taken_as_resolved": "26%"}, "mean bond length": {"bar": "missed, with an error in a change of 2.7% among films, against a bar of 2% and 22% for predicting no change", "least_change_taken_as_resolved": "4%"}, "mean coordination number": {"bar": "missed, with an error in a change of 13% (15% among films), against a bar of 10% and 69% for predicting no change", "least_change_taken_as_resolved": "17%"}}}, "known_limit": "In the comparison with measurements, five of nine films with much La or Zr had a calculated κ of 1.6 to 1.8 times the measured one, though two of LaLuO₃ had a third too little. So a rise in κ that comes from adding either may not be real.", "atoms_in_the_cell": {"Al": 6, "Hf": 6, "La": 31, "N": 23, "O": 33}, "density_g_per_cm3": 6.365, "youngs_modulus_gpa": 71.964, "mean_coordination": 5.535, "mean_bond_length_angstrom": 2.384, "formation_energy_ev_per_atom": -2.699, "static_dielectric_constant": 26.692, "refractive_index": 2.325, "tauc_gap_ev": 3.209, "bulk_modulus_gpa": 77.288, "shear_modulus_gpa": 26.756, "electronic_dielectric_constant": 5.073, "hse06_gap_between_levels_at_gamma_ev": 3.127, "failures": [], "structure_from_the_learned_potential": {"cubic_cell_side_angstrom": 11.866, "positions_angstrom": {"Al": [[1.503, 2.853, 0.89], [5.907, 3.701, 5.403], [4.617, 3.631, 11.27], [2.166, 7.723, 3.973], [9.073, 1.134, 3.239], [11.816, 0.144, 1.051]], "Hf": [[2.088, 8.922, 0.991], [5.847, 0.715, 11.167], [6.37, 3.435, 2.206], [10.935, 6.412, 5.171], [2.674, 0.069, 11.078], [5.617, 11.578, 7.945]], "La": [[3.239, 10.716, 5.463], [6.846, 6.656, 11.267], [11.43, 2.009, 10.185], [9.164, 0.598, 7.028], [7.381, 3.01, 8.656], [8.853, 3.823, 4.951], [0.133, 1.739, 4.184], [5.028, 6.71, 4.882], [0.529, 5.3, 2.476], [9.1, 10.66, 1.229], [4.051, 8.98, 10.068], [4.611, 5.314, 8.634], [6.69, 8.339, 7.572], [11.747, 10.056, 3.583], [9.516, 4.006, 0.839], [3.011, 1.956, 8.198], [10.522, 9.009, 7.129], [6.223, 0.765, 4.831], [10.598, 7.474, 0.339], [8.232, 10.235, 9.845], [0.02, 3.938, 7.215], [1.552, 5.571, 10.674], [4.03, 6.106, 1.292], [5.645, 9.903, 1.74], [3.498, 0.99, 2.374], [0.017, 10.253, 9.988], [7.974, 6.902, 2.816], [9.608, 6.093, 9.017], [2.919, 3.729, 4.728], [8.223, 9.743, 4.636], [1.862, 7.396, 7.378]], "N": [[1.336, 7.01, 0.951], [8.292, 2.83, 2.771], [9.941, 2.881, 8.279], [7.017, 0.679, 9.309], [5.059, 2.874, 3.82], [1.404, 0.835, 9.541], [8.856, 8.205, 8.452], [7.144, 2.654, 6.273], [11.341, 4.443, 4.793], [11.456, 6.423, 7.074], [7.202, 10.892, 6.682], [7.863, 11.582, 3.248], [4.334, 11.738, 0.574], [0.043, 3.829, 0.311], [4.672, 5.475, 11.033], [1.537, 1.028, 0.751], [9.051, 5.821, 11.379], [2.121, 10.019, 11.038], [4.082, 8.378, 0.734], [6.358, 5.429, 1.796], [10.701, 0.519, 2.492], [4.413, 0.615, 6.598], [5.855, 2.561, 0.367]], "O": [[7.045, 5.413, 8.91], [7.495, 8.396, 1.121], [9.726, 1.626, 4.902], [11.59, 6.861, 10.196], [2.21, 9.189, 3.025], [4.487, 4.344, 6.261], [4.601, 11.26, 3.69], [4.921, 6.993, 7.058], [1.656, 0.009, 4.136], [2.911, 7.076, 9.311], [9.145, 7.265, 5.142], [9.773, 9.059, 2.778], [4.756, 3.031, 9.563], [9.928, 9.418, 11.182], [0.847, 9.286, 7.9], [10.146, 5.792, 2.263], [6.364, 8.643, 9.876], [3.006, 3.574, 0.254], [10.288, 10.624, 5.463], [6.343, 8.335, 3.964], [1.698, 3.104, 2.716], [7.078, 11.171, 0.042], [1.579, 2.505, 6.12], [1.851, 4.237, 8.678], [4.694, 9.795, 7.878], [2.989, 8.227, 5.423], [2.834, 6.075, 3.687], [10.131, 11.01, 8.519], [0.438, 7.531, 4.236], [6.811, 5.108, 4.762], [4.319, 0.149, 9.732], [10.764, 0.24, 11.463], [0.239, 10.211, 1.252]]}}, "structure_relaxed_by_dft": {"cubic_cell_side_angstrom": 11.857, "positions_angstrom": {"Al": [[1.387, 2.814, 0.87], [5.939, 3.786, 5.397], [4.551, 3.553, 11.33], [2.109, 7.69, 3.963], [9.099, 1.081, 3.214], [11.785, 0.025, 1.029]], "Hf": [[2.12, 8.899, 0.999], [5.791, 0.751, 11.001], [6.425, 3.436, 2.182], [10.911, 6.44, 5.251], [2.593, 0.076, 10.937], [5.697, 11.527, 7.821]], "La": [[3.276, 10.636, 5.249], [6.866, 6.67, 11.323], [11.27, 1.65, 10.031], [9.135, 0.645, 6.967], [7.452, 3.132, 8.558], [8.884, 3.86, 4.808], [0.16, 1.64, 4.235], [4.922, 6.761, 4.998], [0.481, 5.222, 2.543], [8.988, 10.624, 1.229], [4.136, 9.08, 10.027], [4.461, 5.248, 8.716], [6.802, 7.925, 7.707], [11.685, 9.988, 3.56], [9.496, 4.002, 0.756], [3.108, 1.881, 8.046], [10.656, 9.177, 7.1], [6.219, 0.84, 4.741], [10.54, 7.481, 0.596], [8.259, 10.268, 9.789], [0.094, 3.958, 7.271], [1.512, 5.679, 10.755], [4.088, 6.109, 1.333], [5.592, 9.944, 1.71], [3.688, 1.256, 2.057], [11.817, 9.792, 10.096], [7.905, 6.922, 2.927], [9.75, 6.26, 9.1], [2.95, 3.736, 4.699], [8.143, 9.742, 4.689], [1.944, 7.347, 7.477]], "N": [[1.383, 6.983, 1.044], [8.305, 2.752, 2.71], [9.912, 2.986, 8.321], [7.042, 0.741, 9.192], [5.113, 3.002, 3.78], [1.451, 0.978, 9.402], [9.004, 8.342, 8.417], [7.204, 2.741, 6.23], [11.333, 4.474, 4.887], [11.501, 6.461, 7.134], [7.274, 11.112, 6.484], [7.845, 11.54, 3.247], [4.287, 11.754, 0.386], [0.018, 3.942, 0.394], [4.658, 5.378, 11.094], [1.447, 0.991, 0.648], [9.108, 5.885, 11.389], [2.088, 10.005, 11.012], [4.103, 8.363, 0.706], [6.473, 5.408, 1.746], [10.715, 0.412, 2.497], [4.439, 0.532, 6.49], [5.732, 2.463, 0.472]], "O": [[7.065, 5.703, 8.819], [7.385, 8.411, 1.217], [9.728, 1.653, 4.849], [11.656, 7.214, 10.286], [2.264, 9.171, 3.038], [4.496, 4.281, 6.301], [4.557, 11.447, 3.476], [4.705, 6.944, 7.181], [1.401, 11.63, 4.44], [2.944, 7.16, 9.496], [9.094, 7.253, 5.233], [9.727, 8.932, 2.727], [4.709, 2.884, 9.666], [9.734, 9.252, 11.275], [0.937, 9.266, 7.945], [10.034, 5.655, 2.379], [6.46, 8.56, 9.925], [2.966, 3.455, 0.335], [10.228, 10.653, 5.405], [6.177, 8.377, 4.01], [1.639, 3.013, 2.726], [7.009, 11.2, 11.785], [1.62, 2.53, 6.108], [2.001, 4.601, 8.533], [5.015, 9.663, 7.849], [2.907, 8.2, 5.432], [2.821, 6.057, 3.71], [10.247, 11.15, 8.586], [0.381, 7.505, 4.195], [6.792, 5.24, 4.805], [4.305, 0.031, 9.565], [10.663, 0.012, 11.49], [0.233, 10.075, 1.219]]}}, "run_times": ["melt and quench on the learned potential PET-MAD-S 1.6 (with VASP's single points, to correct its pressure), 6 runs (99 to 101 atoms): 3,905 to 7,721 s each on 4 vCPUs (AMD EPYC, Intel Xeon).", "r²SCAN+rVV10 relaxation in VASP, 6 runs (99 to 101 atoms): 822 to 2,454 s each on 16 vCPUs (AMD EPYC, Intel Xeon).", "r²SCAN response to a field in VASP, 4 runs (99 to 101 atoms): 2,985 to 4,567 s each on 16 vCPUs (AMD EPYC).", "r²SCAN+rVV10 force constants in VASP, 4 runs (99 to 101 atoms): 1,117 to 1,719 s each on 16 vCPUs (AMD EPYC, Intel Xeon).", "r²SCAN+rVV10 elastic constants in VASP, 6 runs (99 to 101 atoms): 1,943 to 7,980 s each on 16 vCPUs (AMD EPYC, Intel Xeon).", "HSE06 levels in VASP, 4 runs (99 to 101 atoms): 352 to 664 s each on 16 vCPUs (AMD EPYC).", "r²SCAN optical spectrum in VASP, 4 runs (99 to 101 atoms): 1,613 to 1,920 s each on 16 vCPUs (AMD EPYC, Intel Xeon).", "r²SCAN response to a field in VASP (again, by damped steps, as the Born charges had missed their sum rule) (101 atoms): 4,726 s on 16 vCPUs (AMD EPYC)."]}